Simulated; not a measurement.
{"formula": "Sb2Te3", "space_group": "R-3m", "property": "point defect", "of": {"defect": "interstitial Cr"}, "method": {"name": "HSE06 supercell at one k-point, with the atoms relaxed from where r²SCAN+rVV10 left them after a search in PBEsol, and corrected for its size, with r²SCAN+rVV10's changes of energy in a larger supercell of 95 atoms", "program": "VASP 6.6.1, with our DFT code for the band gap and the permittivities, and pydefect 0.10.1 for the correction", "known_error": "Twelve levels of V to Ni in five semiconductors, none an oxide or halide, lay 0.2 eV too near the valence band on average and up to 0.75; those tests had no larger supercell and no relaxation in the hybrid. This method failed a later check on impurities in Ge, which was that check's only host with a gap under 1 eV. It missed 9 of 19 measured levels, and we allowed at most a fifth. With each missed one put at a band edge, it was off by 31% of the gap on average, and a guess of mid-gap by 24%. That leaves out 11 more, which it hadn't settled or hadn't been run for."}, "notes": ["Only its likeliest places were calculated, so a lower one may have been missed. Only the nearest neighbours are listed, so longer bonds may be left out.", "The remaining notes are on the crystal's structure and ground state.", "The ground state's two gaps alone don't show whether spin–orbit coupling has inverted the bands.", "Without spin–orbit coupling, a narrow gap in r²SCAN+rVV10 of a compound of Sb, Te, Hg or Tl can be too wide as well as too narrow.", "With spin–orbit coupling a gap in r²SCAN+rVV10 is usually too narrow, unless the bands are inverted, so it needn't be nearer the real one than the gap without."], "caution": "Some of these results are doubtful; see the notes after them.", "structure": {"cell": {"a": 4.284, "c": 30.999}, "sites": [["Sb", "6c", 0, 0, 0.3971], ["Te", "3a", 0, 0, 0], ["Te", "6c", 0, 0, 0.2148]], "relaxed_in": "r²SCAN+rVV10", "starting_structure": "a measured one from the Crystallography Open Database"}, "values": {"host_band_gap_eV": 0.45, "stable_charges": [2, 1, 0], "further_charges_may_be_stable": true, "transition_levels": [{"charges": "+2/+1", "above_valence_band_eV": 0.19, "below_conduction_band_eV": 0.26}, {"charges": "+1/0", "above_valence_band_eV": null, "below_conduction_band_eV": null}], "capture_of_a_carrier": {"charge_before": 2, "captures": "electron", "zero_phonon_line_eV": 0.26, "relaxation_energy_eV": 0.09, "mean_phonon_energy_meV": 12, "huang_rhys_factor": 7.6, "classical_barrier_to_nonradiative_capture_eV": 0.08, "emission_peak_if_radiative_eV": 0.17, "emission_width_at_300_K_eV": 0.16}}, "ground_state": {"method": "r²SCAN+rVV10", "program": "our DFT code", "energy_above_hull_meV_per_atom": 0, "magnetic_order": "none"}, "notes_on_the_results": {"notes": ["Charges from +4 to −4 were calculated, in a supercell of 50 atoms whose images lie 11.3 Å apart. There, at one mean-value k-point, away from Γ, VASP relaxed 58 defect structures with PBEsol, and then, with r²SCAN+rVV10, the best at each charge that the defect held. A relaxation stops, often at its first step in the second functional, once it is predicted to gain under 4 meV more in the first or 8 meV in the second, and that gain is counted. One that runs out of steps may have up to 50 meV left. The size correction (after Kumagai and Oba) uses a static permittivity of 26 to over 200 by axis, from our DFT code's perturbation theory with r²SCAN. That functional gives this crystal a direct gap of only 0.31 eV, so the permittivity is a rough one, from a coarse k-mesh that avoids the points of high symmetry.", "VASP then relaxed the perfect cell and twelve of the defect's structures in HSE06, on the same lattice but without dispersion forces. The perfect cell's atoms moved by up to 0.06 Å, which gained 0.09 eV, and the defect's structures were given the same moves beforehand. The valence-band top is the perfect cell's highest level, moved by r²SCAN's step from its k-point to the true top. The gap of 0.45 eV is HSE06's by our DFT code on r²SCAN's structure, plus the 0.01 eV by which relaxing widened it at the cell's k-point. These values leave out spin–orbit coupling, which narrows the ground state's gap by 0.20 eV.", "With r²SCAN+rVV10, VASP also relaxed the states that are stable or nearly so in a larger supercell, of 95 atoms whose images lie 14.9 Å apart, and corrected them likewise. That changed their energies by +0.06 eV at +3, +0.07 eV at +2 and +0.13 eV at +1. HSE06 wasn't run in that cell, and its energies at those charges are given the same changes.", "As the Fermi level rises through the gap, the defect's charge goes from +2 to +1, then 0. (+2/+1) lies 0.19 eV above the valence-band top and 0.26 eV below the conduction-band bottom. (+1/0) isn't settled: at a charge of 0, a further electron may well be held like the one before it, but this method can't show by how much. It isn't known whether the defect can turn negative.", "Counting from the valence-band top, the study from r²SCAN+rVV10's energies, in HSE06's gap of 0.44 eV on r²SCAN's structure, has (+1/0) not settled.", "At a charge of +2, with four unpaired electrons and 88% of the atoms' spin on one Cr, it has 6 Te at 2.82 to 2.91 Å and 2 Sb at 3.35 Å. At a charge of +1, with five unpaired electrons and 88% of the atoms' spin on one Cr, it has 6 Te at 2.89 to 2.93 Å and 2 Sb at 3.32 Å.", "In HSE06 some of the charge is in a band at a charge of 0 and −3, so those are left out.", "The defect's own relaxation in HSE06 gained 0.03 eV at +4, 0.04 eV at +3, 0.03 eV at +2, 0.01 eV at +1, 0.33 eV at −2 and 0.25 eV at −4.", "At a charge of +2 the defect can capture an electron from the conduction-band bottom, which frees 0.26 eV. The atoms then move, by 2.8 amu^½ Å in mass-weighted distance, and give 0.09 eV to phonons, so the emission peaks at 0.17 eV. By the forces that set off that motion, the phonons' mean energy is 12 meV, and so the Huang–Rhys factor is 7.6. That makes the band 0.08 eV wide at half its height in the cold, and 0.16 eV at 300 K. The two states' parabolas cross 0.08 eV up, which is the classical barrier to capture without light. Any error in HSE06's gap passes into these energies. Stiff modes rule the phonons' mean energy, so the Huang–Rhys factor is a lower bound. This isn't the light of a transition within Cr's own d or f shells, which wasn't calculated. In our one test, HSE06 put the emission of C in GaN 0.6 eV too low.", "Where Cr has a partly filled d or f shell, its levels are less sure, since its starting structures and spins come from semilocal functionals, and a hybrid too can misplace such a shell. That near the valence-band top, and at so high a charge, (+2/+1) may not lie in the gap at all, given the error of the correction for the cell's size.", "These further numbers aren't settled. A state at a charge of 0 isn't counted, since some of the charge is in a band. If it is counted, then by HSE06's own states, at +4, +3, +2, +1, 0, −2, −3 and −4, (+1/0) lies 0.09 eV below the conduction-band bottom. The energy of so spread an electron depends on the cell. At its one k-point, the perfect crystal's lowest empty level lies 0.14 eV above the conduction-band bottom, and the electron gains up to 0.08 eV by exchange with itself.", "The functionals r²SCAN+rVV10, HSE06 and DD-RSH-CAM agree that this defect can turn positive (a donor level), but not on its charges: in r²SCAN+rVV10 it is stable at a charge of +1 and 0; in HSE06 and DD-RSH-CAM at +2, +1 and 0. A level counts here however deep it is, and needn't dope the crystal. Further charges may be stable in each. The one level that can be compared is (+2/+1): HSE06 and DD-RSH-CAM put it 42% and 70% of the way up their gaps, and differ by 28% of the gap. Levels that aren't settled in r²SCAN+rVV10, HSE06 or DD-RSH-CAM are left out of this comparison, and the functionals may differ more on those. These results aren't independent: each hybrid starts from r²SCAN+rVV10's structures and spins and tries no other charge, and r²SCAN+rVV10 takes HSE06's band edges.", "The remaining notes are on the crystal's structure and ground state.", "Learned potentials relaxed some other structures of this formula and put them higher, and DFT didn't calculate them, so one may still be lower."]}, "run_times": {"this_property": ["Our DFT code, r²SCAN single point, 2 runs (5 atoms): 3 s (64 k-points) and 5 s (338 k-points) on 4 vCPUs (AMD EPYC 9R45).", "Our DFT code, r²SCAN single point with band energies (5 atoms, 169 k-points, bands at 88 k-points): 3 s on 16 vCPUs (Intel Xeon).", "Our DFT code, r²SCAN single point with band energies, 4 runs (5 atoms): from 3 s (121 k-points, bands at 4 k-points) to 5 s (169 k-points, bands at 23 k-points) on 4 vCPUs, summing to 16 s.", "Our DFT code, HSE06 single point with band energies (5 atoms, 100 k-points, bands at 8 k-points): 64 s on 16 vCPUs (AMD EPYC).", "Our DFT code, r²SCAN DFPT permittivity and Born charges with their ground state (5 atoms, 50 k-points): 73 s on 4 vCPUs (AMD EPYC).", "Our DFT code, r²SCAN DFPT Γ-point phonons with their ground state (5 atoms, 50 k-points): 2.5 min on 4 vCPUs (AMD EPYC).", "pydefect, finite-size charge corrections, 79 runs: 2 to 5 s each on 4 vCPUs, summing to 3.8 min.", "Its runs, timed or not, include those on the perfect crystal, and the semilocal search for the defect's structures."]}}